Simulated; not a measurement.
{"step": "Al(Me-amd)(CH3)2* → Al(Me-amd)(CH3)* + CH3*", "abbreviations": {"Me-amd": "N,N'-dimethylacetamidinate, C4H9N2"}, "face": "Ni₂Al₃(10-11)", "about": "Part of a network of reactions for the thermal atomic layer deposition of Ni2Al3 on itself. The slab was cut from the crystal at rev-vdW-DF2's lattice (a = 4.023, c = 4.895 Å), and is 8.5 Å thick, with its lowest 56% of atoms held and Al outermost. In rev-vdW-DF2 it had the lowest surface energy of 27 endings of 9 low-index faces that aren't polar, each in its smallest cell, at chemical potentials midway between those of the film's equilibria with its two neighbouring solids. In rev-vdW-DF2's tests of this slab with Cl, CO and an adatom, a finer k-mesh than the energies' moved an energy of adsorption by up to 0.01 eV (0.9%), a wider cell (where the site was the same) by 0.01 eV (0.9%), and more held layers by 0.04 eV (2.9%), where the percentages are of those energies' mean size.", "method": "Plane-wave PAW DFT in our DFT code. rev-vdW-DF2 made the structures and vibrations, from starts that learned potentials proposed, and r²SCAN+rVV10, optB88-vdW and RPBE are single points on those structures. optB88-vdW is close kin to rev-vdW-DF2, so their agreement shows little, and RPBE has no dispersion, so it binds large fragments too weakly. A star marks what is adsorbed. Each fragment is alone in its cell on a clean face, where a film that grows is crowded and rough. Energies are electronic, with no zero-point energy unless they say so. The slab is Al60Ni30, with its lowest 50 atoms held, in a cell of 1.21 nm² by 27.5 Å, with a dipole correction. Its k-mesh is 2×2 shifted for structures and 3×3 for energies, which are extrapolated from a Gaussian smearing of 0.2 eV. Each energy had a search for lower electronic states. rev-vdW-DF2's also tested for a magnet, and the other methods have spin only where it found one. Wavenumbers are with the slab held still, so by the reduced mass the stretch of a bond to one of its atoms is too low, by up to about half where that atom is much the lighter. Reactants and products are each at their lowest found, and apart, from runs that aren't among those timed here. Free molecules and solids were relaxed in rev-vdW-DF2 too, in cells and meshes of their own, and each method has one cutoff for them and the slab. Atoms count as bonded within 1.22 times the sum of their covalent radii plus 0.1 Å, and hollows of different stacking aren't told apart.", "search": "The learned potential PET-MAD began 18 scans and 40 guesses with the bonds half made, and refined the lowest, which it also tried at 24 other places. Another learned potential climbed from 32 copies of the lowest tops. DFT tried 3 of the lowest paths, and a lower one may exist. Moves between sites and conformers are taken to be faster than the step. One calculator jumped between all these structures, which is the likely cause of any warning on its trajectory's energy.", "known_errors": ["Against 15 barriers of small molecules on Ru, Rh, Ir and NiAl, derived from measurements (three are those of functionals that match molecular beams, one of them RPBE), the mean absolute error was 0.41 eV (46% of the mean size) in rev-vdW-DF2, 0.50 (55%) in r²SCAN+rVV10, 0.35 (39%) in optB88-vdW and 0.16 (18%) in RPBE. On average rev-vdW-DF2 put the 7 from the gas 0.56 eV (77%) too low, the 5 splittings on the surface 0.29 eV (31%) too low and the 3 recombinations 0.28 eV (22%) too high. In rev-vdW-DF2, 29 differences between them of over 0.2 eV (0.87 on average) were 58% off, and 86% had the right sign. So rev-vdW-DF2 missed our pass mark (0.2 eV and 25%, with differences under 50% off and 85% right in sign). RPBE met it. Trends between faces are barely tested. No measured case had a halogen, a precursor or a large ligand, or was on Mo or a silicide.", "In all 26 whole reactions that were checked against tabulated enthalpies (of metal halides, carbonyls and RuO₄), all four methods put the way from the gaseous precursor to the film too far uphill, by a mean 1.6 to 1.9 eV a molecule (47% to 57% of the mean size). Their spread doesn't show this error, and how it's shared among the steps is unknown.", "A random 162 steps were searched again on PET-MAD alone, about three times as hard and from another seed. In rev-vdW-DF2 its top was over 0.1 eV lower (about 14% of a typical barrier) in 24, and that much higher in 11. Only 10 of the lower ones were converged saddles that lead to the products, and those were at most 0.5 eV lower.", "As a test of the program alone, VASP made r²SCAN+rVV10 single points on the same structures for 1099 steps of smaller fragments without spin. Its barriers differed from our DFT code's by a mean 0.004 eV (0.6% of their mean size), and by at most 0.03."], "outcome": "The top is a saddle that was converged on DFT's forces, with a negative curvature along its mode. DFT relaxations from its two sides gave the structures before and after it. Those could stop at 0.05 eV/Å, so either may be a shelf and no true minimum.", "top_above_the_reactants_eV": {"rev-vdW-DF2": 0.46, "r²SCAN+rVV10": 0.52, "optB88-vdW": 0.53, "RPBE": 0.49, "range": "0.07 eV, 14% of their mean size (0.07 eV without RPBE)"}, "top_above_the_free_molecule_eV": {"rev-vdW-DF2": -1.81, "r²SCAN+rVV10": -1.9, "optB88-vdW": -1.89, "RPBE": -0.02, "range": "1.88 eV, 134% of their mean size (0.09 eV without RPBE)", "signs": "too near zero to tell"}, "reaction_energy_eV": {"rev-vdW-DF2": -0.7, "r²SCAN+rVV10": -0.71, "optB88-vdW": -0.69, "RPBE": -0.83, "range": "0.14 eV, 19% of their mean size (0.02 eV without RPBE)", "signs": "agree"}, "rates": {"about": "By transition-state theory, at kT/h over the highest in free energy of the top and the two sides, with no tunnelling, diffusion or count of equivalent paths. Where two fragments meet, a constant is per site, and is to be multiplied by both coverages. The adsorbate's atoms vibrate harmonically on a rigid slab, with imaginary modes and those under 50 cm⁻¹ raised to that, which understates the entropy of what is loosely bound.", "°C": [200, 300, 400], "forward": {"rev-vdW-DF2_zero_point_change_to_the_top_eV": -0.03, "rev-vdW-DF2_prefactor_over_the_top_at_300_°C_per_s": "3.3e+12", "log10_rate_constant_per_s": {"rev-vdW-DF2": [7.9, 8.8, 9.4], "r²SCAN+rVV10": [7.3, 8.2, 8.9], "optB88-vdW": [7.2, 8.2, 8.9], "RPBE": [7.6, 8.5, 9.1], "range": [0.7, 0.6, 0.5], "range_without_RPBE": [0.7, 0.6, 0.5]}}, "backward": {"rev-vdW-DF2_zero_point_change_to_the_top_eV": -0.01, "rev-vdW-DF2_prefactor_over_the_top_at_300_°C_per_s": "1.0e+12", "log10_rate_constant_per_s": {"rev-vdW-DF2": [-0.2, 1.9, 3.4], "r²SCAN+rVV10": [-0.9, 1.3, 2.9], "optB88-vdW": [-0.8, 1.4, 3.0], "RPBE": [-1.9, 0.5, 2.2], "range": [1.7, 1.4, 1.2], "range_without_RPBE": [0.7, 0.6, 0.5]}}, "from_the_gas": {"about": "Of an ideal gas that is trapped at every collision, and then either leaves or takes this step, on 15 sites a nm².", "collisions_per_site_and_s_at_10_Pa": [6800.0, 6200.0, 5700.0], "log10_chance_per_collision": {"rev-vdW-DF2": [0.0, 0.0, 0.0], "r²SCAN+rVV10": [0.0, 0.0, 0.0], "optB88-vdW": [0.0, 0.0, 0.0], "RPBE": [-8.8, -8.8, -8.7], "range": [8.8, 8.8, 8.7], "range_without_RPBE": [0.0, 0.0, 0.0]}}}, "in_rev-vdW-DF2": {"apart": {"Al(Me-amd)(CH3)2*": "N to 1 Al (×2); C to 1 Al", "Al(Me-amd)(CH3)*": "Al to 3 Al; N to 1 Al (×2); C to 1 Al", "CH3*": "C to 1 Al"}, "along_the_path": {"before": {"eV_against_the_top_on_the_structures_mesh": -0.28, "parting_Al1–C6_Å": 2.16, "bonded": "Al to 4 Al; C to 1 Al (×2); N to 2 Al; N to 1 Al"}, "top": {"eV_against_the_top_on_the_structures_mesh": 0.0, "parting_Al1–C6_Å": 3.08, "bonded": "Al to 3 Al; C to 1 Al (×2); N to 1 Al (×2)"}, "after": {"eV_against_the_top_on_the_structures_mesh": -0.87, "parting_Al1–C6_Å": 4.34, "bonded": "Al to 2 Al; C to 1 Al (×2); N to 1 Al (×2)"}}, "at_the_top": {"bonds_to_the_slab_Å": {"Al1–Al(s)": [2.57, 2.85, 3.09], "C6–Al(s)": [2.04], "N14–Al(s)": [1.97], "C15–Al(s)": [2.12], "N20–Al(s)": [2.07]}, "own_bonds_Å": {"Al1–C2": 1.97, "C10–N14": 1.48, "N14–C15": 1.51, "C15–C16": 1.52, "Al1–N20": 1.93, "C15–N20": 1.54, "N20–C21": 1.47}, "bader_charge_e": -2.52, "bader_charges_e": {"Al1": 1.29, "C2": -0.71, "C6": -0.7, "C10": 0.29, "N14": -1.36, "C15": -0.03, "C16": 0.02, "N20": -1.5, "C21": 0.3}, "work_function_eV": {"clean": 3.87, "with_it": 3.47}, "largest_move_of_a_slab_atom_Å": 0.51, "wavenumbers_cm-1": "72i 82 93 101 104 111 128 137 165 168 208 213 224 229 274 275 281 314 330 352 357 427 444 447 533 576 608 615 629 645 650 741 753 986 1017 1039 1060 1067 1092 1094 1134 1159 1173 1176 1347 1379 1389 1391 1395 1396 1403 1423 1429 1438 1444 1455 1457 2891 2895 2897 2905 2929 2950 2954 2958 2973 2976 2981 2996 3003 3005 3010", "structure_Å": "Al1 0.00 0.00 2.17; C2 -0.79 0.42 3.92; H3 -1.09 1.48 3.95; H4 -1.70 -0.18 4.08; H5 -0.10 0.24 4.76; C6 1.26 2.81 2.36; H7 0.42 3.45 2.66; H8 2.19 3.36 2.56; H9 1.27 1.97 3.08; C10 -0.71 -2.96 2.95; H11 -0.55 -2.29 3.80; H12 -0.49 -3.99 3.27; H13 -1.79 -2.92 2.69; N14 0.06 -2.58 1.75; C15 1.55 -2.36 1.93; C16 2.09 -3.09 3.16; H17 1.87 -4.16 3.05; H18 3.18 -2.99 3.23; H19 1.65 -2.75 4.12; N20 1.73 -0.83 2.00; C21 2.86 -0.38 2.83; H22 3.03 0.70 2.67; H23 3.79 -0.90 2.56; H24 2.67 -0.54 3.91; Al(s) 1.82 -0.31 0.00; Al(s) -1.48 1.61 -0.01; Al(s) -0.89 -1.02 -0.02; Al(s) 1.16 2.48 0.34; Al(s) -0.23 -3.69 0.15; Al(s) 2.52 -2.94 0.14"}}, "notes": ["No barrier was sought between the gas and its adsorbed state."], "run_times": ["a search for a fragment's poses with the learned potential PET-MAD (114 atoms): 1,135 s on 16 vCPUs (Intel Xeon).", "a search for a step's saddles with the learned potential PET-MAD (114 atoms): 2,600 s on 16 vCPUs (AMD EPYC).", "rev-vdW-DF2 search for a saddle and its ends in our DFT code, with the learned potential PET-MAD choosing the steps, 2 runs (114 atoms): 403 to 2,012 s each on 16 vCPUs (AMD EPYC, Intel Xeon).", "rev-vdW-DF2 relaxation of a slab in our DFT code (90 atoms): 31 s on 16 vCPUs (AMD EPYC).", "rev-vdW-DF2 single point on a slab in our DFT code, with a search for lower electronic states, 3 runs (90 to 114 atoms): 22 to 657 s each on 16 vCPUs (AMD EPYC, Intel Xeon).", "r²SCAN+rVV10 single point on a slab in our DFT code, with a search for lower electronic states, 2 runs (90 to 114 atoms): 159 to 209 s each on 16 vCPUs (AMD EPYC, Intel Xeon).", "optB88-vdW single point on a slab in our DFT code, with a search for lower electronic states, 2 runs (90 to 114 atoms): 123 to 183 s each on 16 vCPUs (Intel Xeon).", "RPBE single point on a slab in our DFT code, with a search for lower electronic states, 2 runs (90 to 114 atoms): 45 to 205 s each on 16 vCPUs (AMD EPYC, Intel Xeon).", "searches for saddles and their ends with a learned potential, and not DFT (114 atoms): 27 s on one shared H100.", "rev-vdW-DF2 force constants of an adsorbate by finite differences in our DFT code, 4 runs (114 atoms): 844 to 1,250 s each on 16 vCPUs (Intel Xeon)."]}